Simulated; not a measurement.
{"formula": "LaCuTe2", "space_group": "P2_1/c", "property": "effective masses", "method": {"name": "r²SCAN+rVV10 without spin–orbit coupling or phonons, as the bare bands' conductivity masses, averaged over each edge's carriers at 300 K", "program": "The DFT code and BoltzTraP2 26.3.1", "known_error": "In our tests against HSE06 with spin–orbit coupling, r²SCAN's mean masses were 8% off for the electrons of 12 semiconductors and 13% off for the holes of nine, which were mostly too light."}, "notes": ["A carrier's mass is the harmonic mean over directions.", "The distance to the next band is the least at one k-point, among the states within 0.1 eV of the edge.", "Spin–orbit coupling on its heavy atoms can change the masses markedly.", "The remaining notes are on the crystal's structure and ground state.", "r²SCAN+rVV10 puts Cu's and Ag's filled d levels too high, so such a compound's gap is typically 0.6 to 1.1 eV too narrow, and can close.", "With spin–orbit coupling a gap in r²SCAN+rVV10 is usually too narrow, so it needn't be nearer the real one than the gap without."], "caution": "The crystal's structure or ground state is in some doubt; see the notes after the results.", "structure": {"cell": {"a": 7.184, "b": 8.088, "c": 7.677, "beta": 95.73}, "sites": [["La", "4e", 0.1916, 0.0487, 0.3021], ["Cu", "4e", 0.443, 0.6519, 0.4516], ["Te", "4e", 0.0934, 0.7192, 0.4971], ["Te", "4e", 0.399, 0.11, 0.724]], "relaxed_in": "r²SCAN+rVV10", "starting_structure": "a calculated one from the Alexandria database"}, "values": {"electron_mass_mₑ": 0.52, "electron_masses_by_direction_mₑ": {"at 13° from [101]": 0.35, "along b": 0.45, "at 16° from [10−1]": 1.4}, "electron_density_of_states_mass_mₑ": 0.59, "effective_density_of_conduction_states_at_300_K_per_cm3": 1.1e+19, "conduction_bottom_at": "Γ", "distance_to_the_next_conduction_band_eV": 0.15, "hole_mass_mₑ": 0.39, "hole_masses_by_direction_mₑ": {"at 10° from [101]": 0.19, "at 13° from [10−1]": 0.76, "along b": 1.0}, "hole_density_of_states_mass_mₑ": 0.53, "effective_density_of_valence_states_at_300_K_per_cm3": 9.7e+18, "valence_top_at": "Γ", "distance_to_the_next_valence_band_eV": 0.0}, "ground_state": {"method": "r²SCAN+rVV10", "program": "dft", "energy_above_hull_meV_per_atom": 45, "magnetic_order": "none"}, "notes_on_the_results": {"notes": ["The remaining notes are on the crystal's structure and ground state.", "Learned potentials relaxed some other structures of this formula and put them higher, and DFT didn't calculate them, so one may still be lower."]}, "run_times": {"this_property": ["r²SCAN+rVV10 single point with band energies, 6 runs (16 atoms, 60 k-points): from 21 s (bands at 44 k-points) to 64 s (bands at 261 k-points) on 16 vCPUs, summing to 5.2 min.", "BoltzTraP2, band interpolation and Boltzmann transport (16 atoms, 6 bands, 761 irreducible k-points): 14 s on 4 vCPUs (AMD EPYC).", "Together these used 84 vCPU-minutes."]}}